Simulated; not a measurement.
{"fragment": "SiH3N(CH3)2", "formula": "SiC2H9N", "covered_by": "Ta*, 27 in the cell, or 17.7 a nm²", "face": "TaSi₂(10-12)", "about": "Part of a network of reactions for the thermal atomic layer deposition of TaSi2 on itself. The slab was cut from the crystal at rev-vdW-DF2's lattice (a = 4.800, c = 6.586 Å), and is 7.6 Å thick, with its lowest 52% of atoms held and Si outermost. In rev-vdW-DF2 it had the lowest surface energy of 24 endings of 6 low-index faces that aren't polar, each in its smallest cell, at chemical potentials midway between those of the film's equilibria with its two neighbouring solids. In rev-vdW-DF2's tests of this slab with Cl, CO and an adatom, a finer k-mesh than the energies' moved an energy of adsorption by up to 0.009 eV (0.6%), a wider cell (where the site was the same) by 0.01 eV (0.7%), and more held layers by 0.06 eV (3.8%), where the percentages are of those energies' mean size.", "method": "Plane-wave PAW DFT in our DFT code. rev-vdW-DF2 made the structures and vibrations, from starts that learned potentials proposed, and r²SCAN+rVV10, optB88-vdW and RPBE are single points on those structures. optB88-vdW is close kin to rev-vdW-DF2, so their agreement shows little. RPBE has no dispersion, so it binds large fragments too weakly, to the slab and to each other. A star marks what is adsorbed. Energies are electronic, with no zero-point energy unless they say so. PET-MAD ran with D3 dispersion. The slab is Ta27Si60, with its lowest 45 atoms held, in a cell of 1.53 nm² by 27.5 Å, with a dipole correction. Its k-mesh is 2×2 shifted for structures and 3×3 shifted for energies, which are extrapolated from a Gaussian smearing of 0.2 eV. Each energy had a search for lower electronic states. rev-vdW-DF2's also tested for a magnet, and the other methods have spin only where it found one. In a bond or a structure the slab's atoms are marked (s) and the layer's (l), and z is from the slab's highest atom under the layer alone. Atoms count as bonded within 1.22 times the sum of their covalent radii plus 0.1 Å, and hollows of different stacking aren't told apart. Wavenumbers are with the slab held still, so by the reduced mass the stretch of a bond to one of its atoms is too low, by up to about half where that atom is much the lighter. The layer is held still too, so the stretch of a heavy atom's bond to one of its light atoms can be several times too low. The layer serves as the surface. Its atoms stay near their places in the lowest arrangement found in which all touch the slab, and none of the slab's moves by over about 1.8 Å. Each energy is taken against that layer alone. Whatever the equation names is added to the whole layer. Whether such a layer would form, or last at a process's temperature, isn't tested here.", "the_layer_alone_in_rev-vdW-DF2": {"copies_by_their_bonds": {"Ta to 1 Si": 9, "Ta to 3 Si and 1 Ta": 4, "Ta to 3 Si and 2 Ta": 3, "Ta to 2 Si and 1 Ta": 3, "Ta to 4 Si and 3 Ta": 3, "Ta to 5 Si and 2 Ta": 3, "Ta to 2 Si": 2}, "contacts_of_bonding_length_between_copies": {"Ta–Ta": 88}, "it_rebuilds_the_face": "It moves atoms of the slab by up to about 1.7 Å."}, "known_errors": ["Against 9 binding energies of H, O and small molecules on Ru, Rh and Ir, derived from measurements, the mean absolute error was 0.33 eV (29% of the mean size) in rev-vdW-DF2, 0.49 (43%) in r²SCAN+rVV10, 0.33 (29%) in optB88-vdW and 0.29 (25%) in RPBE. In rev-vdW-DF2, all of them were too strong. RPBE's error is mostly that of NH₃ and two alkanes, which it binds too weakly or not at all. In rev-vdW-DF2, 7 differences between them of over 0.2 eV (0.61 on average) were 25% off, and 100% had the right sign. So rev-vdW-DF2 missed our pass mark (0.2 eV and 25%, with differences under 50% off and 85% right in sign). Trends between faces are barely tested. No measured case had a halogen, a precursor or a large ligand, or was on Mo or a compound.", "That check is of clean faces. Among spectators only two values were checked, water's binding among O on Ru and CO's barrier to burning among O on Rh (with 0.44 of a layer, against the measured 0.5), and the mean absolute error was 0.18 eV (20% of the mean size) in rev-vdW-DF2, 0.33 (37%) in r²SCAN+rVV10, 0.18 (21%) in optB88-vdW and 0.27 (30%) in RPBE. These are too few for a pass.", "A lower arrangement may exist. A fragment that is no step's reactant has seldom had such a start.", "Of 161 random states and tops on covered faces, a search twice as long from another seed found one lower by over 0.1 eV for 29 (18%), by 1.12 eV at most, and only a higher one for 25. It found one for 1 of the 2 that had none.", "In 14 random cases with no spin in the narrower cells, VASP's r²SCAN+rVV10 gave the saddles' heights over their two ends within 0.008 eV of this program's on average (1.0% of their mean size), and 0.04 eV at worst."], "search": "The learned potential PET-MAD relaxed 112 starts, and then 64 changes to the lowest. The starts brought the free molecule down onto the layer, and as that could bond its centre to the surface, 48 more were docked. Another learned potential relaxed the lowest again, with more starts. DFT relaxed 5 of the proposed structures.", "reaction": "SiH3N(CH3)2(g) → SiH3N(CH3)2*", "its_energy_eV": {"covered": {"r²SCAN+rVV10": -3.97, "optB88-vdW": -3.55, "RPBE": -2.71, "signs": "agree"}}, "in_rev-vdW-DF2": {"bonded": "N to 1 Ta; Si to 4 Ta; H to 1 Ta (×2)", "bonds_to_the_slab_Å": {"N5–Ta(l)": [2.23], "Si10–Ta(l)": [2.61, 2.65, 2.88, 3.14], "H11–Ta(l)": [1.92], "H12–Ta(l)": [1.91]}, "own_bonds_Å": {"C1–N5": 1.48, "N5–C6": 1.48, "N5–Si10": 1.91, "Si10–H11": 1.71, "Si10–H12": 1.69, "Si10–H13": 1.51}, "bader_charge_e": -0.98, "bader_charges_e": {"C1": 0.29, "N5": -1.37, "C6": 0.29, "Si10": 1.59}, "work_function_eV": {"the_layer_alone": 4.36, "with_it": 4.02}, "wavenumbers_cm-1": "75 112 135 183 191 225 233 296 328 363 410 499 537 637 710 729 882 1015 1074 1093 1107 1137 1205 1253 1384 1410 1425 1430 1440 1444 1446 1477 2055 2899 2904 2965 2969 3026 3032", "structure_Å": "C1 0.00 0.00 4.85; H2 0.14 0.56 5.80; H3 -0.36 0.68 4.08; H4 -0.76 -0.79 5.01; N5 1.28 -0.63 4.44; C6 1.69 -1.61 5.47; H7 0.91 -2.37 5.59; H8 1.85 -1.10 6.44; H9 2.62 -2.10 5.18; Si10 2.65 0.61 3.98; H11 3.84 -0.62 4.05; H12 1.49 1.78 3.58; H13 2.99 1.21 5.31; Ta(l) 1.37 -1.40 2.35; Ta(l) 4.60 2.31 2.21; Ta(l) 1.97 1.86 1.73; Ta(l) 4.09 -0.59 2.15"}, "notes": ["So that value says nothing of the layer's effect, and isn't given."], "doubts": ["Some of these results are doubtful; see the notes after them."], "notes_on_the_results": {"doubts": ["In rev-vdW-DF2 1 of 5 starts of SiH3N(CH3)2* didn't stay as they were. The lowest of those became SiH2N(CH3)2* + H*, 0.24 eV below the given state, which may be short-lived.", "On PET-MAD 74 of 112 starts of SiH3N(CH3)2* broke up, so it may split as it lands. Its state is only the lowest that stayed whole."]}, "run_times": ["a search for a fragment's layers with the learned potential PET-MAD (117 atoms): 2,686 s on 16 vCPUs (AMD EPYC).", "anneals by molecular dynamics, and relaxations with a learned potential, and not DFT (114 atoms): 105 s on one shared H100.", "relaxations with a learned potential, and not DFT, 2 runs (114 to 127 atoms): 2 to 31 s each on one shared H100.", "rev-vdW-DF2 relaxation of a slab in our DFT code, 10 runs (114 to 127 atoms): 230 to 1,292 s each on 16 vCPUs (AMD EPYC, Intel Xeon).", "rev-vdW-DF2 single point on a slab in our DFT code, with a search for lower electronic states, 2 runs (114 atoms): 65 to 702 s each on 16 vCPUs (AMD EPYC).", "a search for a fragment's poses with the learned potential PET-MAD (127 atoms): 1,540 s on 16 vCPUs (AMD EPYC).", "a run of our DFT code that needed more memory, 3 runs (114 to 127 atoms): 266 to 511 s each on 16 vCPUs (AMD EPYC, Intel Xeon).", "rev-vdW-DF2 single point on a slab in our DFT code, with a search for lower electronic states, 3 runs (114 to 127 atoms): 350 to 513 s each on 32 vCPUs (AMD EPYC).", "r²SCAN+rVV10 single point on a slab in our DFT code, with a search for lower electronic states, 2 runs (114 to 127 atoms): 444 to 786 s each on 16 vCPUs (AMD EPYC, Intel Xeon).", "optB88-vdW single point on a slab in our DFT code, with a search for lower electronic states, 2 runs (114 to 127 atoms): 165 to 466 s each on 16 vCPUs (AMD EPYC, Intel Xeon).", "RPBE single point on a slab in our DFT code, with a search for lower electronic states, 2 runs (114 to 127 atoms): 189 to 442 s each on 16 vCPUs (AMD EPYC, Intel Xeon).", "rev-vdW-DF2 force constants of an adsorbate by finite differences in our DFT code, 3 runs (127 atoms): 902 to 2,973 s each on 16 vCPUs (AMD EPYC, Intel Xeon)."]}